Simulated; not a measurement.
{"formula": "CuInTiSe2S", "space_group": "Cmcm", "property": "plasma frequency and Fermi velocity", "method": {"name": "r²SCAN", "program": "The DFT code and BoltzTraP2 26.3.1", "known_error": "In our tests on 28 metals, its plasma frequencies missed the measured ones by 13% in the median and were mostly too high, most of all in the magnets Fe and FeSn, at 1.7 and 2.6 times the measured."}, "notes": ["BoltzTraP2 interpolated the bands from 2760 irreducible k-points. The sums over the Fermi surface are at 300 K, without spin–orbit coupling. The plasma frequency is Drude's, unscreened. All electrons are taken to have one mean free path λ, which isn't calculated. Correlations that make electrons heavier are left out.", "The remaining notes are on the crystal's structure and ground state.", "r²SCAN puts Cu's and Ag's filled d levels too high, so such a compound's gap is typically 0.6 to 1.1 eV too narrow, and can close."], "caution": "Some of these results are doubtful; see the notes after them.", "values": {"plasma_frequency_eV": 0.51, "rms_fermi_velocity_1e5_m_per_s": 2.28, "resistivity_times_mean_free_path_1e-16_ohm_m2": 463, "lowest_plasma_frequency_eV": 0.48, "highest_plasma_frequency_eV": 0.55, "resistivity_times_mean_free_path_along_best_axis_1e-16_ohm_m2": 411, "resistivity_times_mean_free_path_along_worst_axis_1e-16_ohm_m2": 548}, "structure": {"cell": {"a": 3.675, "b": 14.021, "c": 9.568}, "sites": [["Cu", "4c", 0, 0.4662, 0.25], ["In", "4c", 0, 0.7342, 0.25], ["Ti", "4a", 0, 0, 0], ["Se", "8f", 0, 0.3716, 0.0448], ["S", "4c", 0, 0.0604, 0.25]], "relaxed_in": "r²SCAN", "starting_structure": "a calculated one from the Open Quantum Materials Database"}, "ground_state": {"method": "r²SCAN", "program": "dft", "energy_above_hull_meV_per_atom": 100, "magnetic_order": "none"}, "notes_on_the_results": {"notes": ["The plasma frequency is 0.55 eV along c, 0.51 along a and 0.48 along b, with a root mean square of 0.51. On their own k-mesh, these sums have 0.040 states per eV and atom at the Fermi level.", "The resistivity times λ is 411 × 10⁻¹⁶ Ω m² along a, 451 along c and 548 along b, with a harmonic mean of 463.", "In this method it has few carriers, whose number rests on a slight overlap of the bands, so these figures are only rough."]}, "run_times": {"this_property": ["r²SCAN single point with band energies, 11 runs (12 atoms, 180 k-points): from 13 s (bands at 168 k-points) to 41 s (bands at 920 k-points) on 16 vCPUs (AMD EPYC), summing to 4.8 min.", "BoltzTraP2, band interpolation and Boltzmann transport, 5 runs (12 atoms, 6 bands): from 2 s (71 irreducible k-points) to 44 s (2,760 irreducible k-points) on 4 vCPUs (AMD EPYC), summing to 58 s.", "Together these used 80 vCPU-minutes."]}}